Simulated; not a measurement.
{"title": "Selective deposition: MoCl₅ [molybdenum pentachloride] on a layer of the inhibitor aniline on bare Co(0001)", "layer": {"each_molecule_binds_by": "aniline → C₆H₆N* + ½ H₂", "molecules_in_the_full_cell": 3, "molecules_per_nm2": 2.0, "note": "The layer is taken as given here, whether or not it would form and last at a process's temperature."}, "notation": "A star marks what is bound to the surface, and an inhibitor's group is written as its formula in square brackets.", "series": [{"series": "Selective deposition: MoCl₅ [molybdenum pentachloride] on a layer of aniline on each surface", "what_changes": "the surface"}, {"series": "Selective deposition: each precursor on a layer of aniline on bare Co(0001)", "what_changes": "the precursor"}, {"series": "Selective deposition: MoCl₅ [molybdenum pentachloride] on a layer of each inhibitor on bare Co(0001)", "what_changes": "the inhibitor"}], "method": {"slab": "The slab was cut from the bulk crystal, with 4 atomic layers. The lowest 2 are held at the bulk's places. Its pattern was then repeated in a wider cell. Learned potentials proposed the layer's packing. For this record DFT relaxed all but the 56 held atoms of the slab's 151 (Co₁₁₂C₁₈H₁₈N₃), in a periodic cell of 13.03 by 13.03 Å at 120° (1.47 nm²) that is 25 Å high. Those atoms and that height are the full layer's.", "dft": "Plane-wave PAW DFT, with a cutoff of 510 eV (around which the plane waves fade out), a 2×2 mesh of k-points shifted from Γ by 0.5 and 0.5 of a step, Gaussian smearing of 0.2 eV and a dipole correction. Each gas is one molecule in a box, at the same cutoff. Structures were converged on r²SCAN+rVV10's own forces, to 0.05 eV/Å, or at worst 0.1, unless a doubt says otherwise, by our optimiser, in which a learned potential only chooses the next point. Each energy is then a single point with a search for lower electronic states, magnetic ones included. That search keeps the slab's magnetic order. The values in optB88-vdW and rev-vdW-DF2 are such single points on r²SCAN+rVV10's structures, and not those methods' own minima or saddles.", "search": "The structures were proposed by the potential PET-OMat (PET-OMat-S 1.0, learned from PBE with spin), with D3(BJ) added. For binding, the whole precursor was dropped on the layer from up to 32 starts, and the lowest were briefly annealed with the layer. A reaction's own start counts as bound too, unless the potential's way in to it has a hump that would hinder it. A lower start behind such a hump is noted, or listed as a reaction if it binds by over 1.8 eV. Each search's energies count from the lowest, in DFT, of a few forms of the layer alone, among them any lower one that it had itself made. These reactions were searched, unless a note says otherwise: the sort that is fastest on the clean face and up to two others, at the roomiest places that the layer leaves, and the likeliest of a few sorts of attack on the inhibitor. For each, the precursor was lowered into the layer from up to 32 starts, held with its bonds half made, and annealed. The lowest structures were climbed to saddles, or scanned along those bonds. Where the top was low, the precursor was also drawn back out by stages, to look for a higher point on its way in. DFT then converged the best path's top and its products, but didn't follow the path between them. A saddle has a negative curvature in DFT along the reacting bonds, and may have soft unstable motions besides. Where none was reached, the top is a structure that springs held, without the springs' energy, which can lie above or below the true saddle. Where the way in has a top too, the values are for the one whose free energy at 500 K is estimated to be higher, and each rate takes whichever is higher by its own method and temperature. A second learned potential also annealed some of the best structures, and its structure is used where DFT found that clearly lower. A lower pose or path, or another reaction altogether, may exist.", "warnings": "The optimiser's points go through the program's interface for dynamics, which can warn of a trajectory's energy whenever the search jumps to an unrelated structure. A real change of electronic state at a given structure shows against its single point, and is then listed as a doubt.", "states": "All of these are r²SCAN+rVV10's, unless a key names another method. An atom's number is its place in the cell, and a bonded neighbour is any atom within about 1.3 times the sum of the covalent radii, which at a saddle can be a mere contact. Energies count from the surface before the step, with any arriving gas far away. Atoms' moments are Hirshfeld's. The dipole is the whole cell's, and is positive where its positive end is on top. The room above a site is the mean distance to the inhibitors' nearest heavy atom from points 1.5, 3 and 4.5 Å above it, each counted up to 6 Å. Positions are those of the precursor and the atoms that hold it, with the vacuum along +z.", "rates": "Rates are by transition-state theory, from each named method's energies on r²SCAN+rVV10's structures, with a value for each temperature. The spread is the range of the methods' logarithms. rev-vdW-DF2 and optB88-vdW are close kin, so their agreement shows little. Gases are ideal, with their translation, rigid rotation, symmetry number and spin. Vibrations from the clean face are r²SCAN+rVV10's harmonic ones for the same sort of state without the inhibitor, so they leave out any entropy that crowding takes. Estimated vibrations come from a rule of ours, which turns a gas's rigid motions into soft vibrations and is fitted to calculated ones, so their prefactors are only typical ones. On 919 calculated states, most of them outside that fit, it misses the free energy's thermal part by 12% on average (about 13-fold in a rate at 280 °C), and by far more with bulky ligands, so it's shifted to match a like calculated state where there is one. Every site is taken to cover 0.2 nm², to match the calculated one, to ignore its neighbours and to trap each molecule that strikes it while it's empty. Desorption follows from that by detailed balance. “At once” marks a constant over kT/h, about 10¹³ s⁻¹, where this theory fails and no spread is given. A reaction's rate is how fast an unreacted site is converted for good, if that were its only reaction. A product can fall back until its by-product leaves, or until a further step uses it up, which is assumed to take a second. Only the time that a site spends unreacted is counted, so a rate can exceed that step's. The rate includes the wait for a molecule, so it can't exceed the collisions, and methods that all reach that limit may still differ on the barrier. Tunnelling, other conformers and a weakly bound molecule's free gliding are left out, so the spread isn't the whole error. These are single steps on an ideal face, and not rates of growth."}, "known_errors": ["This method's transition states missed our check against measurements: r²SCAN+rVV10 put 18 of 19, mostly of small molecules on silicon and metals, lower against the gas than experiments do, and was off by 0.38 eV on average (76% of their mean size, or 3.7 decades in a rate at 250 °C), and rev-vdW-DF2 by 0.30 eV (59%). A second check judged r²SCAN+rVV10's mean errors by pass marks that we fixed beforehand. Its measurements are mostly of small molecules, and its desorptions mostly of weakly bound ones, near 200 K. The 55 free-energy barriers to desorption from metals were 22% off, mostly too high, which passes, but is no better than guessing one value for all (rev-vdW-DF2 was 30% off, mostly too low, and misses). Without Au and Ag r²SCAN+rVV10's error is 32%, which would miss. The 31 on bare oxides and graphite were 18% off, which passes (rev-vdW-DF2 was 29% off, and misses). The 20 prefactors of desorption were 1.5 decades off, mostly too high, which only just passes, but is no better than guessing one value for all. The 16 free-energy barriers to a first reaction on metals were 26% off, mostly too low, which misses (rev-vdW-DF2 was 26% off, mostly too low, and misses). The 14 free-energy barriers to a layer's decomposition on metals were 51% off, mostly too high, which misses, and is no better than guessing one value for all (rev-vdW-DF2 was 50% off, and misses). The worst was four times too high, in a perfect layer that left its fragments no free site, and 3 more layers gave no value. The 10 chances that a precursor reacts at a collision were 4.2 decades off, too high in 8, which misses, and is no better than guessing one value for all (rev-vdW-DF2 was 4.0 decades off, too high in 8, and misses). About half of those references are our estimates from the dose that saturates a face, whereas the calculation is for its best site. The 12 chances that H₂ or CH₄ reacts at a collision with a metal were 1.6 decades off, too high in 12, which passes (rev-vdW-DF2 was 1.0 decades off, too high in 10, and passes). The 43 full layers' densities were 27% off, which misses. On metals the outcome was right for 42 of 43 molecules that react on heating, and 18 of 27 that leave whole, which misses. Another 5 of its slowest cases hadn't ended. No rate was checked for a precursor of Mo, Ru or Hf, on a native oxide, or for any precursor on a layer.", "The layer is one packing in a small periodic cell, on an ideal slab, and a missing molecule repeats in every cell. A real layer has a range of gaps, and boundaries and dirt, and can spread aside to make room. A co-reactant can also change it, as by hydrolysing a silane's remaining ligands. So these numbers don't say whether a real film grows. No barrier in a layer has been checked against a measurement.", "Forty cases on layers were searched again, from another seed and with twice the effort. In r²SCAN+rVV10, 76 bound states moved by 0.06 eV on average (5% of the binding), and three were lower by 0.2 to 0.9 eV. 126 reactions' tops moved by 0.15 eV (13% of their mean distance from the gas's level): 12 were lower by 0.2 to 1.3 eV, and 14 higher by 0.2 to 1.0. So the fastest rate at 250 °C moved over a hundredfold on 17 of 75 faces. Both searches share their potentials and their rules for sites, and can miss the same path.", "Outside the rates, energies are electronic ones, extrapolated to no smearing, with no zero-point, thermal or entropy terms and no spin–orbit coupling. They hold for this slab and coverage, and the slab's size wasn't varied for this case.", "These are calculated steps on ideal slabs, and no forecast of whether or where a film grows, even where the methods agree. A rule that we built on such steps called 22 of 50 published cases of selective deposition rightly (44%), where always saying “no selectivity” gets 25."], "on_the_full_layer": {"the_layer_alone": {"room_above_the_roomiest_site_Å": 2.9, "moments_muB": {"cell": 199.38}, "work_function_eV": 3.26, "cell's_moment_by_method_muB": {"r²SCAN+rVV10": 199.4, "rev-vdW-DF2": 182.4, "optB88-vdW": 181.5}, "dipole_e_Å": 1.54}, "binding": {"doubts": ["Some of these results are doubtful; see the notes after them."], "value": {"quantity": "adsorption energy of the whole precursor, which is negative where it binds", "eV": {"r²SCAN+rVV10": -3.6, "optB88-vdW": -3.27, "rev-vdW-DF2": -2.99}, "agreement": "The slab's 3 methods with dispersion agree on the sign, and span 0.61 eV, or 17% of r²SCAN+rVV10's value."}, "held_by": "bonding of its Mo to an inhibitor's N, bonding of its Cl to the face's Co and hydrogen bonding of its Cl to an inhibitor's H", "shortest_distances_Å": {"its Cl to the face's Co": 2.38, "its Mo to an inhibitor's N": 2.22}, "height_of_its_Mo_above_the_undisturbed_layer's_highest_heavy_atom_Å": 1.3, "bader_charge_of_the_bound_molecule_e": -1.28, "notes_on_the_results": {"doubts": ["The search moved inhibitors by up to 2.1 Å across the face, and the energies include that. No barrier to those moves was calculated, so the layer may block more than this shows."]}}, "reactions": [{"sort": "scission of its Mo–Cl bond", "equation": "MoCl₅ → MoCl₄* + Cl*", "outcome": "Its products didn't keep their bonds as DFT relaxed them."}, {"sort": "an attack at the N that anchors the inhibitor, with a ligand going to the face's Co", "equation": "[C₆H₆N]* + MoCl₅ → Cl* + [C₆H₆N]MoCl₄*", "outcome": "Its products didn't keep their bonds as DFT relaxed them."}], "note_on_the_rates": "The bound precursor hardly leaves at these temperatures, so its metal is taken up however slowly it then reacts.", "rates": {"celsius": [250, 400, 550], "gas_pressure_Pa": 10, "log10_collisions_with_a_site_per_second": [4.1, 4.1, 4.0], "the_whole_molecule": {"vibrations": "estimated", "entropy_of_adsorption_J_per_mol_K_at_400_C_and_1_bar": -193, "desorption": {"log10_prefactor_per_second_at_400_C": 17.9, "arrhenius_activation_energy_eV_at_400_C": {"r²SCAN+rVV10": 3.46, "rev-vdW-DF2": 2.85, "optB88-vdW": 3.13}, "log10_rate_constant_per_second": {"r²SCAN+rVV10": [-15.5, -8.0, -3.3], "rev-vdW-DF2": [-9.6, -3.4, 0.5], "optB88-vdW": [-12.2, -5.5, -1.2], "spread": [5.9, 4.6, 3.8]}}, "log10_share_of_sites_taken_if_it_did_not_react": {"r²SCAN+rVV10": [0.0, 0.0, 0.0], "rev-vdW-DF2": [0.0, 0.0, 0.0], "optB88-vdW": [0.0, 0.0, 0.0], "spread": [0.0, 0.0, 0.0]}}}, "notes_on_the_results": {"doubts": ["No reaction with lasting products was found, which doesn't show that there is none."]}}, "on_the_layer_with_one_molecule_missing": {"the_layer_alone": {"room_above_the_roomiest_site_Å": 5.1, "moments_muB": {"cell": 199.51}, "work_function_eV": 3.67, "cell's_moment_by_method_muB": {"r²SCAN+rVV10": 199.5, "rev-vdW-DF2": 183.4, "optB88-vdW": 182.5}, "dipole_e_Å": 1.21}, "binding": {"value": {"quantity": "adsorption energy of the whole precursor, which is negative where it binds", "eV": {"r²SCAN+rVV10": -5.11, "optB88-vdW": -4.17, "rev-vdW-DF2": -4.1}, "agreement": "The slab's 3 methods with dispersion agree on the sign, and span 1.01 eV, or 20% of r²SCAN+rVV10's value."}, "held_by": "bonding of its Mo to the face's Co and bonding of its Cl to the face's Co", "shortest_distances_Å": {"its Cl to the face's Co": 2.32, "its Mo to the face's Co": 2.62}, "height_of_its_Mo_above_the_undisturbed_layer's_highest_heavy_atom_Å": 0.0, "bader_charge_of_the_bound_molecule_e": -1.6, "notes": ["optB88-vdW's values are less sure, since the program warned of the bound precursor (lower energy magnetic state).", "rev-vdW-DF2's values are less sure, since the program warned of the bound precursor (lower energy magnetic state)."]}, "reactions": [{"sort": "scission of its Mo–Cl bond", "equation": "MoCl₅ → MoCl₄* + Cl*", "outcome": "DFT converged a saddle. On the way in between the inhibitors, the potential found no hump that lay above both its own top of the reaction and a level 1.1 eV under the gas.", "doubts": ["Some of these results are doubtful; see the notes after them."], "values": [{"quantity": "energy of the saddle, from the layer and the gas apart", "eV": {"r²SCAN+rVV10": -4.8, "optB88-vdW": -4.28, "rev-vdW-DF2": -4.22}, "agreement": "The slab's 3 methods with dispersion agree on the sign, and span 0.58 eV, or 12% of r²SCAN+rVV10's value."}, {"quantity": "barrier, from the bound precursor to the saddle", "eV": {"r²SCAN+rVV10": 0.3, "optB88-vdW": -0.11, "rev-vdW-DF2": -0.12}, "agreement": "The slab's 3 methods with dispersion disagree on the sign, and span 0.42 eV, or 140% of r²SCAN+rVV10's value."}, {"quantity": "reaction energy with all the products on the surface, from the layer and the gas apart", "eV": {"r²SCAN+rVV10": -5.22, "optB88-vdW": -4.53, "rev-vdW-DF2": -4.49}, "agreement": "The slab's 3 methods with dispersion agree on the sign, and span 0.73 eV, or 14% of r²SCAN+rVV10's value."}], "notes": ["optB88-vdW's values are less sure, since the program warned of the products on the surface (changed order).", "rev-vdW-DF2's values are less sure, since the program warned of the products on the surface (changed order)."], "states": [{"state": "the reaction's top", "energy_eV": -4.8, "lengths_Å": {"Mo139–Cl140": 3.26, "Cl140–Co106": 2.42}, "height_of_its_Mo_above_the_undisturbed_layer's_highest_heavy_atom_Å": 0.0, "bonded_neighbours_Å": {"Co106": "9 Co at 2.37 to 2.49, Cl140 2.42", "Mo139": "Cl144 2.35, Cl143 2.38, Cl142 2.50, Cl141 2.52, Co96 2.36, Co95 2.88, Co100 2.94", "Cl140": "Co88 2.36, Co91 2.38, Co106 2.42"}, "bader_charges_e": {"Co106": 0.14, "Mo139": 1.36, "Cl140": -0.59}, "moments_muB": {"cell": 201.71, "Co106": 1.85, "Mo139": 1.41, "Cl140": 0.07}, "work_function_eV": 4.6, "dipole_e_Å": 0.45}, {"state": "the products on the surface", "energy_eV": -5.22, "lengths_Å": {"Mo139–Cl140": 4.37, "Cl140–Co106": 3.6}, "height_of_its_Mo_above_the_undisturbed_layer's_highest_heavy_atom_Å": -0.1, "bonded_neighbours_Å": {"Co106": "9 Co at 2.36 to 2.48", "Mo139": "Cl144 2.30, Cl143 2.46, Cl141 2.47, Cl142 2.57, Co96 2.34, Co100 2.66, Co95 2.83, Co101 3.09", "Cl140": "Co87 2.30, Co91 2.38, Co88 2.44"}, "bader_charges_e": {"Co106": 0.03, "Mo139": 1.23, "Cl140": -0.59}, "moments_muB": {"cell": 201.66, "Co106": 1.89, "Mo139": 1.18, "Cl140": 0.09}, "work_function_eV": 4.32, "dipole_e_Å": 0.68}], "positions_Å": {"the reaction's top": "Co88 -1.86 9.12 11.97; Co91 0.01 7.54 12.06; Co95 1.88 5.92 12.10; Co96 2.32 8.33 11.88; Co100 4.24 6.73 12.06; Co106 0.45 9.96 11.99; Co110 2.79 10.73 12.09; Mo139 2.51 7.80 14.18; Cl140 -0.55 8.91 13.93; Cl141 3.00 10.26 14.40; Cl142 1.99 5.36 14.35; Cl143 4.80 7.22 14.39; Cl144 1.57 8.00 16.32"}, "notes_on_the_results": {"doubts": ["Its saddle wasn't followed down to the reactants and the products."]}}, {"sort": "the reaction of a pose as DFT relaxed it", "equation": "MoCl₅ → its products* (Mo–Cl parted)", "outcome": "A pose that the learned potential had reached from the gas, with springs keeping the precursor whole, reacted as DFT relaxed it. No barrier before that pose was searched for.", "values": [{"quantity": "reaction energy with all the products on the surface, from the layer and the gas apart", "eV": {"r²SCAN+rVV10": -3.83, "optB88-vdW": -3.1, "rev-vdW-DF2": -2.97}, "agreement": "The slab's 3 methods with dispersion agree on the sign, and span 0.86 eV, or 22% of r²SCAN+rVV10's value."}], "states": [{"state": "the products on the surface", "energy_eV": -3.83, "height_of_its_Mo_above_the_undisturbed_layer's_highest_heavy_atom_Å": 0.9, "bonded_neighbours_Å": {"Mo139": "N126 2.24, Cl141 2.33, Cl143 2.36, Cl140 2.36, Cl144 2.58, Cl142 2.87"}, "bader_charges_e": {"Mo139": 1.66}, "moments_muB": {"cell": 202.36, "Mo139": 2.09}, "work_function_eV": 5.38, "dipole_e_Å": -0.18}]}], "not_searched": ["No further reaction was searched, since in the learned potential the precursor reacts freely with the face itself."], "note_on_the_rates": "The bound precursor hardly leaves at these temperatures, so its metal is taken up however slowly it then reacts.", "rates": {"celsius": [250, 400, 550], "gas_pressure_Pa": 10, "log10_collisions_with_a_site_per_second": [4.1, 4.1, 4.0], "the_whole_molecule": {"vibrations": "estimated", "entropy_of_adsorption_J_per_mol_K_at_400_C_and_1_bar": -193, "desorption": {"log10_prefactor_per_second_at_400_C": 17.9, "arrhenius_activation_energy_eV_at_400_C": {"r²SCAN+rVV10": 4.97, "rev-vdW-DF2": 3.96, "optB88-vdW": 4.03}, "log10_rate_constant_per_second": {"r²SCAN+rVV10": [-30.0, -19.3, -12.5], "rev-vdW-DF2": [-20.3, -11.7, -6.4], "optB88-vdW": [-21.0, -12.3, -6.8], "spread": [9.7, 7.6, 6.1]}}, "log10_share_of_sites_taken_if_it_did_not_react": {"r²SCAN+rVV10": [0.0, 0.0, 0.0], "rev-vdW-DF2": [0.0, 0.0, 0.0], "optB88-vdW": [0.0, 0.0, 0.0], "spread": [0.0, 0.0, 0.0]}}, "reactions": [{"equation": "MoCl₅ → MoCl₄* + Cl*", "note": "By r²SCAN+rVV10 at 250 °C its product mostly falls back, so its rate rests on the assumed further step, and would be higher if that is quicker, as when its parts move apart on the metal or one of them desorbs.", "vibrations": "from the clean face and estimated", "over_its_transition_state_from_the_bound_molecule": {"log10_prefactor_per_second_at_400_C": 13.2, "arrhenius_activation_energy_eV_at_400_C": {"r²SCAN+rVV10": 0.36}, "log10_rate_constant_per_second": {"r²SCAN+rVV10": [9.7, 10.5, 11.0], "rev-vdW-DF2": ["at once", "at once", "at once"], "optB88-vdW": ["at once", "at once", "at once"]}}, "log10_reverse_rate_constant_per_second": {"r²SCAN+rVV10": [8.7, 9.7, 10.3], "rev-vdW-DF2": [10.0, 10.7, 11.2], "optB88-vdW": [10.2, 10.9, 11.3], "spread": [1.5, 1.2, 1.0]}, "log10_rate_of_first_reaching_its_product_per_site_per_second": {"r²SCAN+rVV10": [4.1, 4.1, 4.0], "rev-vdW-DF2": [4.1, 4.1, 4.0], "optB88-vdW": [4.1, 4.1, 4.0], "spread": [0.0, 0.0, 0.0]}, "log10_rate_per_site_per_second_if_it_were_the_only_reaction": {"r²SCAN+rVV10": [1.1, 0.8, 0.7], "rev-vdW-DF2": [3.6, 2.9, 2.4], "optB88-vdW": [3.4, 2.7, 2.2], "spread": [2.5, 2.1, 1.7]}}, {"equation": "MoCl₅ → its products* (Mo–Cl parted)", "note": "No barrier was found on the path to its product. By r²SCAN+rVV10 at 250 °C its product mostly falls back, so its rate rests on the assumed further step, and would be higher if that is quicker.", "vibrations": "estimated", "log10_rate_per_site_per_second_if_it_were_the_only_reaction": {"r²SCAN+rVV10": [-12.3, -9.6, -7.8], "rev-vdW-DF2": [-10.9, -8.4, -6.9], "optB88-vdW": [-10.4, -8.1, -6.6], "spread": [1.9, 1.5, 1.2]}}]}}, "run_times": ["annealing of the layer with the learned potential PET-OMat and D3(BJ), 2 runs (138 to 151 atoms): 375 to 579 s each on 16 vCPUs (AMD EPYC).", "search for the precursor's poses on the layer with the learned potential PET-OMat and D3(BJ), 2 runs (144 to 157 atoms): 627 to 791 s each on 16 vCPUs (AMD EPYC).", "search for the precursor's reaction in the layer with the learned potential PET-OMat and D3(BJ), 3 runs (144 to 157 atoms): 904 to 1,569 s each on 16 vCPUs (AMD EPYC).", "r²SCAN+rVV10 relaxation of a molecule in the DFT code, with the learned potential PET-MAD choosing the steps (6 atoms): 102 s on 8 vCPUs (AMD EPYC).", "r²SCAN+rVV10 single point of a molecule in the DFT code, with a search for lower electronic states (6 atoms): 49 s on 8 vCPUs (AMD EPYC).", "r²SCAN+rVV10 relaxation, with the learned potential PET-OMat choosing the steps, 16 runs (138 to 157 atoms): 531 to 3,094 s each on 32 vCPUs (AMD EPYC, Intel Xeon).", "anneals by molecular dynamics, and relaxations with a learned potential, and not DFT, 7 runs (144 to 157 atoms): 145 to 199 s each on one shared H100.", "r²SCAN+rVV10 single point, with a search for lower electronic states, 11 runs (138 to 157 atoms): 537 to 930 s each on 32 vCPUs (AMD EPYC, Intel Xeon).", "r²SCAN+rVV10 search for a saddle in the DFT code, with the learned potential PET-OMat choosing the steps, 6 runs (144 to 157 atoms): 1,231 to 5,445 s each on 32 vCPUs (AMD EPYC, Intel Xeon).", "rev-vdW-DF2 single point, with a search for lower electronic states, 11 runs (138 to 157 atoms): 236 to 598 s each on 32 vCPUs (AMD EPYC, Intel Xeon).", "optB88-vdW single point, with a search for lower electronic states, 11 runs (138 to 157 atoms): 320 to 651 s each on 32 vCPUs (AMD EPYC, Intel Xeon).", "rev-vdW-DF2 single point of a molecule in the DFT code, with a search for lower electronic states (6 atoms): 35 s on 8 vCPUs (AMD EPYC).", "optB88-vdW single point of a molecule in the DFT code, with a search for lower electronic states (6 atoms): 52 s on 8 vCPUs (AMD EPYC)."]}